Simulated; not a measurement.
{"formula": "Cs4ZrO4", "space_group": "P2_1/c", "property": "refractive index and optical absorption", "method": {"name": "r²SCAN+rVV10 by independent particles, moved to HSE06's gap, without excitons, local fields, phonons or spin–orbit coupling", "program": "dft", "known_error": "In our tests on 54 crystals with direct gaps over 1.2 eV, it missed the refractive index measured below the gap by 3% on average, while Abbe numbers were about a quarter too high, and absorption near the edge was often only half the measured."}, "notes": ["The remaining notes are on the crystal's structure and ground state.", "The gap in r²SCAN+rVV10 is typically 20 to 30% too narrow, by our tests."], "values": {"refractive_index_at_long_wavelengths": 1.79, "electronic_permittivity": 3.21, "refractive_index_at_589_nm": 1.82, "refractive_index_at_589_nm_by_polarisation": {"at 19° from a": 1.81, "along b": 1.83, "at 42° from c": 1.83}, "birefringence_at_long_wavelengths": 0.012, "birefringence_at_589_nm": 0.013, "abbe_number": 36, "onset_of_direct_absorption_at_1_per_μm_eV": 4.93, "onset_above_band_gap_eV": 0.6, "onset_of_direct_absorption_at_10_per_μm_eV": 5.51, "direct_absorption_at_589_nm_per_μm": 0, "efficiency_of_an_ideal_solar_cell_0.5_μm_thick_by_direct_absorption_percent": 0.0}, "structure": {"cell": {"a": 7.136, "b": 19.709, "c": 7.097, "beta": 112.64}, "sites": [["Cs", "4e", 0.1524, 0.0836, 0.2222], ["Cs", "4e", 0.2, 0.2173, 0.674], ["Cs", "4e", 0.2821, 0.0162, 0.7525], ["Cs", "4e", 0.3238, 0.6877, 0.3296], ["Zr", "4e", 0.2459, 0.6226, 0.8056], ["O", "4e", 0.0776, 0.6913, 0.6115], ["O", "4e", 0.0904, 0.595, 0.9724], ["O", "4e", 0.2872, 0.5481, 0.6387], ["O", "4e", 0.5018, 0.6661, 0.9875]], "relaxed_in": "r²SCAN+rVV10", "starting_structure": "a measured one from the Crystallography Open Database"}, "ground_state": {"method": "r²SCAN+rVV10", "program": "dft", "energy_above_hull_meV_per_atom": 0, "magnetic_order": "none"}, "notes_on_the_results": {"notes": ["Every transition is moved up by 0.94 eV, which makes the least direct gap 4.36 eV, as in HSE06. The band gap in HSE06 is 4.33 eV, and without phonons nothing is absorbed between the two.", "The transition across r²SCAN+rVV10's least direct gap, at Γ, is forbidden or nearly so: its Kane energy 2|p|²/m is under 0.01 eV. The first transition at that point whose mean Kane energy is 1 eV or more lies 1.47 eV higher.", "Direct absorption that is under 1 per μm, but can still matter in a thick piece, begins at the least direct gap of 4.36 eV.", "Some polarisation reaches 1 per μm at 4.88 eV, and at 5.04 eV all of them do, a spread of 0.16 eV. The first polarisation lies at 46° from a and the last at 26° from c, 88° apart.", "Up to 11 eV, the mean ε₂, smoothed by 0.1 eV, has a peak of 4.0 at 7.8 eV.", "The onsets share the error of HSE06's gap. In our tests on crystals other than halides to which it gave 4 to 6 eV, HSE06 missed 14 measured band gaps by 0.4 eV on average, nearly always too narrow, and 28 edges of absorption by as much, either way."]}, "run_times": {"this_property": ["HSE06 single point with band energies (36 atoms, 9 k-points, bands at 8 k-points): 42 s on 32 vCPUs (AMD EPYC).", "r²SCAN+rVV10 single point with independent-particle optics (36 atoms, 24 k-points, 12-point k-mesh for the optics, 330 bands, k·p interpolation between the k-points): 65 s on 16 vCPUs (AMD EPYC).", "r²SCAN+rVV10 single point with independent-particle optics (36 atoms, 24 k-points, 1 k-point for the optics, 93 empty bands): 65 s on 16 vCPUs (Intel Xeon).", "Together these used 57 vCPU-minutes."]}}